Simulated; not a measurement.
{"formula": "Li3Sc3TiS8", "space_group": "R-3m", "property": "effective masses", "method": {"name": "r²SCAN without spin–orbit coupling or phonons, as the bare bands' conductivity masses, averaged over each edge's carriers at 300 K", "program": "The DFT code and BoltzTraP2 26.3.1", "known_error": "In our tests against HSE06 with spin–orbit coupling, r²SCAN's mean masses were 8% off for the electrons of 12 semiconductors and 13% off for the holes of nine, which were mostly too light."}, "notes": ["A carrier's mass is the harmonic mean over directions.", "The distance to the next band is the least at one k-point, among the states within 0.1 eV of the edge.", "Spin–orbit coupling splits a degenerate valence top, and can make the holes' density-of-states mass lighter.", "The remaining notes are on the crystal's structure and ground state.", "The gap in r²SCAN is typically 20 to 30% too narrow, by our tests."], "structure": {"cell": {"a": 7.292, "c": 18.274}, "sites": [["Li", "9d", 0.5, 0, 0.5], ["Sc", "9e", 0.5, 0, 0], ["Ti", "3a", 0, 0, 0], ["S", "6c", 0, 0, 0.253], ["S", "18h", 0.1595, 0.8405, 0.0772]], "relaxed_in": "r²SCAN", "starting_structure": "a calculated one from the Alexandria database"}, "values": {"electron_mass_mₑ": 1.3, "electron_masses_by_direction_mₑ": {"in the ab plane": 1.0, "along c": 2.6}, "electron_density_of_states_mass_mₑ": 1.7, "effective_density_of_conduction_states_at_300_K_per_cm3": 5.8e+19, "conduction_bottom_at": "Γ", "distance_to_the_next_conduction_band_eV": 0.01, "hole_mass_mₑ": 0.64, "hole_masses_by_direction_mₑ": {"in the ab plane": 0.45, "along c": 3.7}, "hole_density_of_states_mass_mₑ": 1.7, "effective_density_of_valence_states_at_300_K_per_cm3": 5.4e+19, "valence_top_at": "Γ", "distance_to_the_next_valence_band_eV": 0.0}, "ground_state": {"method": "r²SCAN", "program": "dft", "energy_above_hull_meV_per_atom": 9, "magnetic_order": "none"}, "notes_on_the_results": {"notes": ["Two bands meet at the valence top, to within 5 meV."]}, "run_times": {"this_property": ["r²SCAN single point with band energies (15 atoms, 50 k-points, bands at 32 k-points): 12 s on 4 vCPUs (Intel Xeon).", "r²SCAN single point with band energies, 5 runs (15 atoms, 50 k-points): from 14 s to 33 s (both of those: bands at 320 k-points) on 16 vCPUs, summing to 2.0 min.", "BoltzTraP2, band interpolation and Boltzmann transport (15 atoms, 6 bands, 686 irreducible k-points): 15 s on 4 vCPUs (AMD EPYC).", "Together these used 34 vCPU-minutes."]}}